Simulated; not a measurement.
{"formula": "CaLa2FeO6", "space_group": "P-1", "property": "orbital make-up of the electronic states", "method": {"name": "r²SCAN+U (U = 2.5 eV on Fe), with Löwdin's projections of the states", "program": "our DFT code", "known_error": "In our tests on eleven compounds of Cr to Ni, VASP's U, which acts on other orbitals than our DFT code's, gave the d states 1 to 9 points more of the valence edge, in one made the lowest empty state another band's, and moved the d states' centre up by up to 0.4 eV and the anion's p down by up to 0.6 in the five where those were compared, while another choice of orbitals often changes a share by 10 to 60% of itself."}, "notes": ["Our DFT code projects the states on free atoms' orbitals, made orthogonal by Löwdin's method, and our own script averages over energy, so counts and shares are approximate.", "A shell's centre is the mean energy of the middle 80% of its filled states, over all its element's atoms, and its marks are the means around their 10% and 90% points. Its count includes its share of the bonds, so a formally empty shell has one too.", "What a shell has below the lowest energy that is counted, as in the 2s bands of N, O and F, is left out, so its count can be short.", "Energies are from the valence-band top, and states are counted down to −12 eV. A shell may have gaps between its marks, so its centre is a mean and needn't be a level. Weight in a distant band can pull a mark far out, and the centre too.", "The U lowers the filled states of the shell that it acts on and raises the empty ones, so these figures depend on its size.", "The shares of the highest filled and the lowest empty state are means over any states that are degenerate with them. Those within 0.3 eV can differ, since a flatter band nearby can outweigh that state.", "The rest of the states lies in shells that aren't named, such as most elements' outer s, or in no orbital, as between the atoms. Most metals' empty p shells aren't projected on, so their neighbours' counts and shares take in part of that weight.", "The empty d shell of Ca is projected on for the shares, and not for the counts.", "The d shells of Ca and La are wide enough to take in part of the neighbours' states, so their weight in the filled states can be too high.", "The f shell of La is empty in the free atom, so its count is mixed in from other states, and its weight in the filled states depends much on the projection.", "The remaining notes are on the crystal's structure and ground state.", "The crystal's structure is within 0.1 Å of space group R-3.", "In our tests on oxides, the gap in r²SCAN with a U missed measured ones by 0.5 eV on average, and was about as often too wide as too narrow.", "r²SCAN+U can choose the wrong magnetic order, or give one to a crystal that really has none.", "With a U, an order of the d orbitals can distort a crystal far more than it really does."], "caution": "The crystal's structure or ground state is in some doubt; see the notes after the results.", "structure": {"cell": {"a": 5.545, "b": 5.576, "c": 5.586, "alpha": 62.3, "beta": 62.54, "gamma": 62.58}, "sites": [["Ca", "1a", 0, 0, 0], ["La", "2i", 0.2572, 0.2595, 0.2567], ["Fe", "1h", 0.5, 0.5, 0.5], ["O", "2i", 0.1862, 0.7135, 0.3575], ["O", "2i", 0.2831, 0.6428, 0.8155], ["O", "2i", 0.3598, 0.186, 0.7147]], "relaxed_in": "r²SCAN+U (U = 2.5 eV on Fe)", "starting_structure": "a calculated one from the Materials Project"}, "values": {"filled_shells": {"La 5d": {"electrons_per_atom": 1.2, "centre_eV": -2.7, "lower_mark_eV": -4.3, "upper_mark_eV": -1.2}, "La 4f": {"electrons_per_atom": 0.2, "centre_eV": -1.89, "lower_mark_eV": -3.8, "upper_mark_eV": -0.9}, "Fe 3d": {"electrons_per_atom": 5.8, "centre_eV": -3.87, "lower_mark_eV": -5.7, "upper_mark_eV": -0.6}, "O 2p": {"electrons_per_atom": 4.9, "centre_eV": -2.33, "lower_mark_eV": -4.3, "upper_mark_eV": -0.9}}, "shares_within_0.3_eV_of_the_valence_band_top_percent": {"Fe 3d": 55, "O 2p": 39, "La 5d": 3, "La 4f": 1, "Ca 3d": 1, "the rest": 2}, "shares_within_0.3_eV_of_the_conduction_band_bottom_percent": {"Fe 3d": 48, "O 2p": 37, "La 5d": 3, "Ca 3d": 3, "La 4f": 2, "the rest": 7}, "shares_of_the_highest_filled_state_percent": {"Fe 3d": 55, "O 2p": 39, "La 5d": 2, "Ca 3d": 1, "La 4f": 1, "the rest": 2}, "shares_of_the_lowest_empty_state_percent": {"Fe 3d": 51, "O 2p": 32, "Ca 3d": 4, "La 5d": 3, "La 4f": 2, "the rest": 8}}, "ground_state": {"method": "r²SCAN+U", "program": "our DFT code", "energy_above_hull_meV_per_atom": 93, "magnetic_order": "antiferromagnetic"}, "notes_on_the_results": {"notes": ["The remaining notes are on the crystal's structure and ground state.", "The crystal's relaxation began in space group R-3 with 10 atoms in the primitive cell, and didn't keep that symmetry.", "Another structure of this formula, one from the Materials Project in space group P-1, lies 21 meV per atom below the crystal.", "The electrons with a U may settle in several states, and this is the lowest that a search found in this cell."]}, "run_times": {"this_property": ["Our DFT code, r²SCAN+U single point with density of states, 2 runs (20 atoms, 100 k-points, 700-point k-mesh for the density of states, spin-polarised): 4.3 to 5.0 min each on 16 vCPUs (AMD EPYC).", "Of these, the runs added for the analysis of the shells (methods run: r²SCAN+U) used 80 vCPU-minutes.", "Of these, the runs added for the analysis of the band edges (methods run: r²SCAN+U) used 69 vCPU-minutes.", "A calculation may also rest on runs that weren't added for it."]}}